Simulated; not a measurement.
{"formula": "K2NaInSb2", "space_group": "Cmce", "property": "Bader charges", "method": {"name": "r²SCAN+rVV10, with Bader's analysis of the density", "program": "our DFT code", "known_error": "In our tests on over 100 crystals, our DFT code's and VASP's mean charges of an element differed by 0.01 e in the median, and by about 0.3 e at most, in perchlorates, where our DFT code's match a calculation with all the electrons."}, "notes": ["A Bader charge is not an oxidation state: in a salt it's usually smaller, and in an alloy it also counts how the atoms share the space.", "Our own script averages the atoms' charges, and gives any maximum of the density on a bond between two like atoms of a non-metal or metalloid to those atoms.", "The values leave out spin–orbit coupling.", "The remaining notes are on the crystal's structure and ground state.", "Without spin–orbit coupling, a narrow gap in r²SCAN+rVV10 of a compound of Sb, Te, Hg or Tl can be too wide as well as too narrow.", "With spin–orbit coupling a gap in r²SCAN+rVV10 is usually too narrow, so it needn't be nearer the real one than the gap without."], "caution": "The crystal's structure or ground state is in some doubt; see the notes after the results.", "structure": {"cell": {"a": 13.997, "b": 16.33, "c": 6.987}, "sites": [["K", "8e", 0.25, 0.1728, 0.25], ["K", "8f", 0, 0.173, 0.7201], ["Na", "8d", 0.3815, 0, 0], ["In", "8d", 0.1326, 0, 0], ["Sb", "8e", 0.25, 0.3941, 0.25], ["Sb", "8f", 0, 0.1058, 0.2059]], "relaxed_in": "r²SCAN+rVV10", "starting_structure": "a calculated one from the Materials Project"}, "values": {"mean_charges_e": {"K": 0.76, "Na": 0.79, "In": 0.32, "Sb": -1.31}, "mean_basin_volumes_Å3": {"K": 24.7, "Na": 10.1, "In": 27.2, "Sb": 56.5}}, "ground_state": {"method": "r²SCAN+rVV10", "program": "our DFT code", "energy_above_hull_meV_per_atom": 0, "magnetic_order": "none"}, "notes_on_the_results": {"notes": ["The remaining notes are on the crystal's structure and ground state.", "The ground state's band edges weren't searched for again with spin–orbit coupling, so its gap with that may be too wide."]}, "run_times": {"this_property": ["Our DFT code, r²SCAN+rVV10 single point with Bader charges (24 atoms, 54 k-points): 28 s on 16 vCPUs (AMD EPYC)."]}}